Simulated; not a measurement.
{"formula": "Na4PbO4", "space_group": "P-1", "property": "point defect", "of": {"defect": "Na vacancy", "site": ["Na", "2i", 0.2461, 0.564, 0.4086]}, "method": {"name": "r²SCAN supercell at one k-point, searched from several starting structures in PBEsol, corrected for its size, and set against HSE06's band edges", "program": "VASP 6.6.1, with our DFT code for the band edges and the permittivity, and pydefect 0.10.1 for the correction"}, "notes": ["Only the nearest neighbours are listed, so longer bonds may be left out.", "The remaining notes are on the crystal's structure and ground state.", "The gap in r²SCAN is typically 20 to 30% too narrow, by our tests."], "caution": "Some of these results are doubtful; see the notes after them.", "values": {"stable_charges": null, "transition_levels": null, "formation_energy_with_fermi_level_at_valence_band_top_eV": null, "formation_energy_with_fermi_level_in_mid_gap_eV": null}, "structure": {"cell": {"a": 5.931, "b": 5.936, "c": 8.965, "alpha": 70.93, "beta": 82.49, "gamma": 68.76}, "sites": [["Na", "2i", 0.2214, 0.1121, 0.2054], ["Na", "2i", 0.2357, 0.9808, 0.5677], ["Na", "2i", 0.2461, 0.564, 0.4086], ["Na", "2i", 0.2518, 0.7481, 0.9949], ["Pb", "2i", 0.225, 0.3389, 0.7709], ["O", "2i", 0.0107, 0.1155, 0.8041], ["O", "2i", 0.0147, 0.685, 0.6225], ["O", "2i", 0.3419, 0.348, 0.9734], ["O", "2i", 0.4915, 0.1996, 0.6146]], "relaxed_in": "r²SCAN", "starting_structure": "a calculated one from the Materials Project"}, "ground_state": {"method": "r²SCAN", "program": "our DFT code", "energy_above_hull_meV_per_atom": 22, "magnetic_order": "none"}, "notes_on_the_results": {"notes": ["Charges from +3 to −1 were calculated, in a supercell of 54 atoms whose images lie 9.8 Å apart. There, at one mean-value k-point, away from Γ, VASP relaxed 17 defect structures with PBEsol, and then, with r²SCAN, the best at each charge that the defect held. A relaxation stops, often at its first step in the second functional, once it is predicted to gain under 4 meV more in the first or 8 meV in the second, and that gain is counted. One that runs out of steps may have up to 50 meV left. The size correction (after Kumagai and Oba) uses a static permittivity of 6.7 to 8.5 by axis. Of three sites it is on the one that is lowest at a charge of −1, by 0.05 and 0.17 eV in PBEsol. Its other charges were started only there, and on another site its levels may differ. Of the four sites that Na has, only three were calculated.", "The band edges are HSE06's, by our DFT code, 2.8 eV apart. Aligned by the mean electrostatic potential, HSE06's valence-band top lies 0.70 eV below r²SCAN's, and its conduction-band bottom 0.30 eV above r²SCAN's, whose gap is 1.82 eV with the supercell's settings. These values leave out spin–orbit coupling, which hardly changes the ground state's gap. Unless it is said below, a deep level stays put while those edges move, so its depth changes by that edge's shift.", "The defect's levels aren't settled, since at a charge of +3 and +2 the whole cell rearranged. Started from the same rearrangement, the perfect supercell gains nothing that matters in PBEsol, so the rearrangement is the defect's own, and reaches too far for this cell.", "The study goes on without counting those runs of the defect, so none of the numbers below is settled. That leaves no calculated state at a charge of +3, though one there may be stable. It may lie far lower, so any formation energy below may be far too high, and any charge beyond those that were calculated is a guess. As the Fermi level rises through the gap, the defect's charge goes from +2 to 0, then −1. (+2/0) isn't settled: it comes out 0.38 eV above the valence-band top and 2.44 eV below the conduction-band bottom, but would move towards the trapped hole's level by as much as that one is too deep, divided by its change of charge. The crossing (+2/−1) doesn't depend on that, and lies 0.72 eV above the valence-band top. (0/−1) lies 1.39 eV above the valence-band top and 1.43 eV below the conduction-band bottom: its hole traps itself on a single O (one with 4 Na and 1 Pb neighbours). That comes from the closed shell's own orbital, counted from the band edge, which avoids the self-interaction that spreads such a carrier. This level moves with that edge, so HSE06's shift is no part of its depth. A missing state could only deepen the acceptor level.", "At a charge of −1, its 5 nearest O (at first 2.36 to 2.59 Å away) move about 0.2 Å outwards. At a charge of +2, with one unpaired electron and 97% of the atoms' spin on two O, one O atom nearby moves 1.8 Å, and then has 1 O at 1.38 Å. At a charge of 0 the defect has the trapped hole. 80% of its orbital is on one O, with 13% on another O nearby. The first O's bond to Pb, of 2.08 Å, lengthens by 0.10 Å, and its 4 bonds to Na, of 2.28 to 2.45 Å, lengthen by between 0.05 and 0.25 Å.", "Formation energy, not settled: 2.35 eV with the Fermi level in mid-gap (1.61 eV at the valence-band top and 0.94 eV at the conduction-band bottom), under the conditions of growth that favour the defect most, with a chemical potential, counted from the element at 0 K, of −1.51 eV for Na, in equilibrium with O₂ gas at 1000 K and 1 bar, solid Na₂PbO₃ from the Materials Project and solid Na₆PbO₅ from the Materials Project. Under the conditions that favour it least, it costs 0.30 eV more. These energies put the crystal 22 meV per atom above its competing phases of other formulas, which is within the functional's error, so it is taken as level with them, which narrows the chemical potentials' range or fixes them.", "At a charge of 0 the defect can capture an electron from the conduction-band bottom, which frees 1.43 eV. Its luminescence isn't settled, since its levels aren't, so these numbers are only for information. The atoms then move, by 4.4 amu^½ Å in mass-weighted distance, and give 0.98 eV to phonons, so the emission peaks at 0.45 eV. Of that relaxation, 0.35 eV is the correction for the cell's size, mostly for the ions' polarisation beyond it. The motion and its forces are only those within the cell. By the forces that set off that motion, the phonons' mean energy is 40 meV, and so the Huang–Rhys factor is 25. That makes the band 0.47 eV wide at half its height in the cold, and 0.58 eV at 300 K. The two states' parabolas cross 0.05 eV up, which is the classical barrier to capture without light. Any error in HSE06's gap passes into these energies.", "At a charge of +3, +2 and −1 at least one starting structure didn't settle, or rearranged the whole cell, and is left out.", "These further numbers aren't settled. States at a charge of +3 and +2 aren't counted, since the whole cell rearranged. If they are counted, then by r²SCAN's own states, at +3, +2, +1, 0 and −1, without the trapped one, (+3/+2) lies 0.23 eV above the valence-band top, and (+2/−1) lies 0.80 eV above the valence-band top.", "The remaining notes are on the crystal's structure and ground state.", "Learned potentials relaxed some other structures of this formula and put them higher, and DFT didn't calculate them, so one may still be lower."], "on_the_method": {"known_error": "This sort of defect wasn't checked systematically, but donors' levels deeper than 0.1 eV were 0.4 eV from measured ones on average, and anion vacancies' 0.6 eV; formation energies were 0.5 eV off for Schottky and Frenkel pairs, nearly all in halides, and a like calculation of neutral oxygen vacancies was 0.8 eV off."}}, "run_times": {"this_property": ["Our DFT code, r²SCAN single point (18 atoms, 32 k-points): 19 s on 4 vCPUs (AMD EPYC).", "Our DFT code, HSE06 single point (18 atoms, 32 k-points): 1.8 min on 16 vCPUs (AMD EPYC).", "Our DFT code, r²SCAN single point with band energies (18 atoms, 75 k-points, bands at 4 k-points): 8 s on 16 vCPUs (AMD EPYC).", "Our DFT code, r²SCAN DFPT Γ-point phonons, permittivity and Born charges with their ground state (18 atoms, 60 k-points, further k-points of its own for the field's response): 94 s on 16 vCPUs (AMD EPYC).", "pydefect, finite-size charge corrections, 28 runs: 2 to 3 s each on 4 vCPUs, summing to 65 s.", "Its runs, timed or not, include those on the perfect crystal, and any on an element, but not those behind its hull of competing phases."]}}